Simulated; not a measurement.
{"formula": "NbNi4", "space_group": "Imma", "property": "electric field gradients and quadrupole couplings", "method": {"name": "r²SCAN", "program": "our DFT code", "known_error": "In our tests on 74 crystals, 83 quadrupole couplings of various elements lay typically 10% from the measured ones, and within 25% four times in five, though small ones can be far off."}, "notes": ["The gradients are for atoms at rest. Vzz is the tensor's principal value of largest size. A coupling is the size of eQVzz/h, for the isotope's tabulated quadrupole moment Q (Stone, IAEA, INDC(NDS)-0833, 2021). A site's number counts its element's sites in the structure's order."], "caution": "Some of these results are doubtful; see the notes after them.", "structure": {"cell": {"a": 3.792, "b": 5.061, "c": 12.279}, "sites": [["Nb", "4e", 0, 0.25, 0.3877], ["Ni", "4a", 0, 0, 0], ["Ni", "4e", 0, 0.25, 0.603], ["Ni", "8h", 0, 0.0171, 0.8055]], "relaxed_in": "r²SCAN", "starting_structure": "a calculated one from the Alexandria database"}, "values": {"sites": {"Nb": {"Vzz_1e21_V_per_m2": -0.68, "asymmetry": 0.43, "Vzz_axis": "along c (towards a neighbouring Ni)", "isotope": "93Nb", "quadrupole_coupling_size_MHz": 5.24, "highest_NQR_line_MHz": 0.859}, "Ni1": {"Vzz_1e21_V_per_m2": -3.95, "asymmetry": 0.71, "isotope": "61Ni", "quadrupole_coupling_size_MHz": 15.5, "highest_NQR_line_MHz": 8.35}, "Ni2": {"Vzz_1e21_V_per_m2": 4.19, "asymmetry": 0.16, "isotope": "61Ni", "quadrupole_coupling_size_MHz": 16.4, "highest_NQR_line_MHz": 8.25}, "Ni3": {"Vzz_1e21_V_per_m2": 3.22, "asymmetry": 0.93, "isotope": "61Ni", "quadrupole_coupling_size_MHz": 12.6, "highest_NQR_line_MHz": 7.15}}}, "ground_state": {"method": "r²SCAN", "program": "our DFT code", "energy_above_hull_meV_per_atom": 58, "magnetic_order": "none"}, "notes_on_the_results": {"notes": ["By Löwdin's projections, Nb's d orbitals hold 4.44 electrons, and dxy + dx²−y² − (dxz + dyz)/2 − dz² is 0.00, with z along the axis of Vzz. These counts move charge from anions to cations, so they compare only between sites with like neighbours, and to about 0.03 electron. A positive imbalance makes Vzz more positive, but uneven p orbitals, which aren't counted, often outweigh it.", "The gradient at Ni1, Ni2 and Ni3 is less sure than the known error says. In our repeats of gradients over 0.3 × 10²¹ V/m² that passed our other checks, our DFT code's and VASP's sizes differed by over a quarter at 17 of 48 sites of Ni and 12 of 44 of Ir, against 4% of all others.", "At Ni1, Ni2 and Ni3, a coarser mesh of k-points may change the gradient by up to a quarter, or by 0.04 × 10²¹ V/m² where it is small.", "Where the asymmetry is near 1, Vzz's sign and axis say little."]}, "run_times": {"this_property": ["Our DFT code, r²SCAN single point with electric field gradients, 2 runs (10 atoms): 25 s (1,600 k-points) and 46 s (3,888 k-points) on 16 vCPUs (AMD EPYC).", "Our DFT code, r²SCAN single point (10 atoms, 800 k-points): 58 s on 4 vCPUs (AMD EPYC).", "Together these used 23 vCPU-minutes."]}}